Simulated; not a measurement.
{"conductor": "Re (hcp)", "boundary": "(10-13)[1-210] symmetric tilt boundary", "disorientation_deg": 64, "series": ["The resistance of grain boundaries in Re (hcp): symmetric tilt about [1-210]", "The resistance of grain boundaries in Re (hcp): twins by 180° about the boundary's normal", "The resistance of the (10-13)[1-210] symmetric tilt boundary in hcp conductors"], "method": "Landauer transmission at zero bias between two semi-infinite perfect crystals, from plane-wave PAW DFT in our DFT code, in r²SCAN, PBEsol, LAK (the meta-GGA of Lebeda, Aschebrock and Kümmel) and PBEsol+SOC (with spin–orbit coupling), all on one structure. The junction's potential comes from a slab of 74 atoms, with about 15 Å or more of each crystal, k-points that span 38 Å or more, a Gaussian smearing of 0.1 eV and no search for lower electronic states. Each crystal's potential comes from a bulk run of its own. The plane waves fade out smoothly around 420 eV in r²SCAN, 330 eV in PBEsol, 570 eV in LAK and 330 eV in PBEsol+SOC. The conductance per area, G, is averaged over the electrons' energies at 300 K, with the atoms at rest, and is summed over 1,406 inequivalent k-points in r²SCAN, which the program refined. With G₁ and G₂ the perfect crystals' ballistic conductances, the specific resistance is 1/G − (1/G₁ + 1/G₂)/2, a formula that takes the arriving electrons' directions to be randomised. 1 fΩ m² is 10⁻¹⁵ Ω m². In r²SCAN, PBEsol, LAK and PBEsol+SOC we left out the program's second self-consistent run, at 300 K and on refined k-points.", "structure_found_by": "The clean boundary is flat, ordered and at 0 K. 1,674 trials on interatomic potentials, ranked by the learned potential PET-MAD, proposed its forms. r²SCAN relaxed the best in a periodic bicrystal, whose boundaries are about 11 Å apart, and this is the lowest that ended soundly, or the simplest that ties with it. It was then set between two perfect crystals at r²SCAN's lattice, which were held at the offset of that bicrystal's grains, and r²SCAN relaxed the 16 Å between them again, in a slab with about 7 Å or more of each.", "tests": "On 15 ordered grain boundaries in 11 conductors, 25 Å of each crystal in the slab changed the resistance by at most 0.5%. Relaxing a region about 10 Å thicker around each of those boundaries changed its resistance by at most 2%. As a second code, SIESTA with TBtrans repeated 200 of our smaller ordered boundaries in PBEsol, on the same structures and by the same formula. Of those, 95 had a guest, and 183 were drawn at random. It gave no result on 2 more. Our DFT code's whole resistance differed from SIESTA's by a median 1.3%, and by at most 20%.", "lab_check": "This method missed its lab check. As a share of what measured polycrystals show for each boundary crossed, which is itself uncertain by up to twofold, the median resistance of clean coincidence boundaries was about 90% in Al, 20% in Cu and 20% in Ni. Against less certain measurements it was about 50% in Au and 80% in Mo. Aluminium's coherent twin resisted 9 times as much as in its one measurement, in each of two programs. Earlier studies by this method missed too, as real boundaries in bulk metals resisted more than the calculated ones.", "results": {"r²SCAN": {"specific_resistance_fOhm_m2": 0.544, "conductance_per_fOhm_m2": 0.7896, "perfect_crystal's_ballistic_conductance_per_fOhm_m2": 1.38, "percent_of_channels_reflected": 43.0, "program's_estimate_of_the_k_sum's_error_in_the_conductance_percent": 0.7}, "PBEsol": {"specific_resistance_fOhm_m2": 0.519, "conductance_per_fOhm_m2": 0.8152, "perfect_crystal's_ballistic_conductance_per_fOhm_m2": 1.41, "percent_of_channels_reflected": 42.3, "program's_estimate_of_the_k_sum's_error_in_the_conductance_percent": 0.7}, "LAK": {"specific_resistance_fOhm_m2": 0.611, "conductance_per_fOhm_m2": 0.7312, "perfect_crystal's_ballistic_conductance_per_fOhm_m2": 1.32, "percent_of_channels_reflected": 44.7, "program's_estimate_of_the_k_sum's_error_in_the_conductance_percent": 0.7}, "PBEsol+SOC": {"specific_resistance_fOhm_m2": 0.823, "conductance_per_fOhm_m2": 0.5506, "perfect_crystal's_ballistic_conductance_per_fOhm_m2": 1.01, "percent_of_channels_reflected": 45.3, "program's_estimate_of_the_k_sum's_error_in_the_conductance_percent": 0.9}}, "range_across_methods_as_percent_of_their_mean": 48.8, "resistivity_that_one_such_boundary_across_a_line_every_10_nm_would_add_uOhm_cm": {"r²SCAN": 5.44, "PBEsol": 5.19, "LAK": 6.11, "PBEsol+SOC": 8.23}, "copper_calculated_likewise": {"boundary": "Σ5 (210)[001] symmetric tilt boundary", "specific_resistance_fOhm_m2": {"r²SCAN": 0.142, "PBEsol": 0.14, "LAK": 0.146}, "this_boundary's_over_that": {"r²SCAN": 3.8, "PBEsol": 3.7, "LAK": 4.2}}, "the_boundary": {"about": "In r²SCAN, for the clean boundary in the periodic bicrystal. A bond joins atoms within 3.32 Å. An atom is disturbed if its neighbours lie, as a root mean square, over a tenth of the shortest bond from their places in either grain.", "lattice_constants_A": [2.758, 2.758, 4.462], "energy_J_m2": 0.571, "excess_volume_A3_per_A2": 0.07, "repeat's_area_A2": 23.3, "the_boundary's_plane_is": "a mirror", "disturbed_atoms_per_nm2": 17.2, "net_bonds_missing_per_nm2": 4.3, "shortest_distances_A": {"bicrystal": {"Re–Re": 2.55}, "bulk": {"Re–Re": 2.74}}}, "its_electrons": {"method": "r²SCAN", "percent_reflected_at_0.15_eV_below_the_Fermi_level_at_it_and_0.15_eV_above": [45, 43, 42], "least_and_most_Bader_charge_e": {"between_the_crystals": {"Re": [-0.03, 0.02]}, "in_the_lower_crystal": {"Re": 0.0}}}, "structure": {"repeat_in_the_plane_A": [[2.7583, 0.0, 0.0], [-1.3791, 8.4418, 0.0]], "lower_crystal": {"fills_the_heights_below_A": 3.19, "vectors_A": [[-2.7583, 0.0, 0.0], [1.3791, -8.4418, 0.0], [-1.3791, 2.0278, 1.2626]], "atoms_A": [["Re", -0.682, 5.486, 5.189], ["Re", 0.697, 7.342, 3.716]]}, "atoms_between_A": [["Re", 0.697, 7.337, 3.718], ["Re", 0.697, 3.453, 3.941], ["Re", 0.698, 0.928, 4.991], ["Re", -0.681, 5.484, 5.192], ["Re", 2.077, 2.95, 6.246], ["Re", 0.697, 7.512, 6.446], ["Re", 0.695, 4.962, 7.493], ["Re", 0.697, 1.107, 7.718], ["Re", -0.679, 7.016, 8.741], ["Re", 2.078, 3.087, 9.048], ["Re", 2.075, 0.604, 10.05], ["Re", 0.716, 5.138, 10.155], ["Re", -0.69, 7.173, 11.431], ["Re", 0.69, 2.634, 11.431], ["Re", 0.664, 5.138, 12.707], ["Re", 2.062, 0.604, 12.812], ["Re", 2.06, 3.087, 13.814], ["Re", -0.701, 7.016, 14.122], ["Re", 0.682, 1.107, 15.144], ["Re", 0.684, 4.962, 15.369], ["Re", 0.682, 7.512, 16.416], ["Re", 2.061, 2.95, 16.616], ["Re", -0.698, 5.484, 17.67], ["Re", 0.681, 0.928, 17.871], ["Re", 0.682, 3.453, 18.921], ["Re", 0.682, 7.337, 19.144]], "upper_crystal": {"fills_the_heights_above_A": 19.672, "vectors_A": [[2.7583, 0.0, 0.0], [-1.3791, 8.4418, 0.0], [1.3791, -2.0278, 1.2626]], "atoms_A": [["Re", 2.061, 2.955, 16.62], ["Re", 0.682, 1.1, 15.147]]}}, "run_times": ["r²SCAN relaxation between two leads, in our DFT code (50 atoms): 109 s on 16 vCPUs (AMD EPYC 9755).", "r²SCAN transmission in our DFT code (74 atoms): 1,384 s on 16 vCPUs (AMD EPYC).", "PBEsol transmission in our DFT code (74 atoms): 3,283 s on 16 vCPUs (AMD EPYC 9755).", "LAK transmission in our DFT code (74 atoms): 6,968 s on 16 vCPUs (Intel Xeon).", "PBEsol+SOC transmission in our DFT code (74 atoms): 477 s on one H100."]}